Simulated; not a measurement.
{"formula": "GdGaO3", "space_group": "R-3c", "property": "electric field gradients and quadrupole couplings", "method": {"name": "r²SCAN", "program": "dft", "known_error": "In our tests on 74 crystals, none a known magnet or with a U, 83 quadrupole couplings lay typically 10% from the measured ones, but small ones can be far off, and in four salts with nearly degenerate d orbitals Fe's Mössbauer splittings were mostly 1.6 to 3 times too large."}, "notes": ["The gradients are for atoms at rest. Vzz is the tensor's principal value of largest size. A coupling is the size of eQVzz/h, for the isotope's tabulated quadrupole moment Q (Stone, IAEA, INDC(NDS)-0833, 2021).", "Spin–orbit coupling is left out, which can move the gradients at and beside Gd. In our tests it moved some heavy elements' by next to nothing, and Bi's in Bi₂Se₃ by over half.", "The gradient at Gd is less sure than the known error says: in our tests on three metals, Gd's was 0.4 to 1.6 times the measured one.", "The gradients are those of the magnetic state, whose order, uneven filling of the orbitals or slight distortion can give a site a gradient or an asymmetry that the structure's symmetry forbids. Where it makes a site's atoms differ, the largest is given. An NQR line leaves out the hyperfine field of that order, which would split it.", "The remaining notes are on the crystal's structure and ground state.", "The gap in r²SCAN is typically 20 to 30% too narrow, by our tests.", "r²SCAN can choose the wrong magnetic order, or give one to a crystal that really has none."], "caution": "The crystal's structure or ground state is in some doubt; see the notes after the results.", "structure": {"cell": {"a": 5.455, "c": 12.976}, "sites": [["Gd", "6a", 0, 0, 0.25], ["Ga", "6b", 0, 0, 0], ["O", "18e", 0.4154, 0, 0.25]], "relaxed_in": "r²SCAN", "starting_structure": "a calculated one from the Alexandria database"}, "values": {"sites": {"Gd": {"Vzz_1e21_V_per_m2": 21.1, "asymmetry": 0.0, "isotope": "155Gd", "quadrupole_coupling_size_MHz": 647, "highest_NQR_line_MHz": 323}, "Ga": {"Vzz_1e21_V_per_m2": 1.35, "asymmetry": 0.0, "Vzz_axis": "along c", "isotope": "69Ga", "quadrupole_coupling_size_MHz": 5.56, "highest_NQR_line_MHz": 2.78}, "O": {"Vzz_1e21_V_per_m2": 4.92, "asymmetry": 0.36, "isotope": "17O", "quadrupole_coupling_size_MHz": 3.05, "highest_NQR_line_MHz": 0.893}}}, "ground_state": {"method": "r²SCAN", "program": "dft", "energy_above_hull_meV_per_atom": 63, "magnetic_order": "antiferromagnetic"}, "notes_on_the_results": {"notes": ["By Löwdin's projections, Ga's p orbital along the axis of Vzz holds 0.47 electrons, and the two across it 0.46 each on average. These counts move charge from anions to cations, so they compare only between sites with like neighbours, and to about 0.03 electron. In our tests an imbalance of under 0.2 electron followed the gradient poorly.", "The remaining notes are on the crystal's structure and ground state.", "Another structure of this formula, one from the Materials Project in space group Pnma, lies 38 meV per atom below the crystal."]}, "run_times": {"this_property": ["r²SCAN single point with electric field gradients (10 atoms, 7×7×7 k-mesh, spin-polarised): 45 s on 4 vCPUs (AMD EPYC).", "r²SCAN single point (10 atoms, 7×7×7 k-mesh, spin-polarised): 56 s on 4 vCPUs (AMD EPYC).", "Together these used 6.7 vCPU-minutes."]}}